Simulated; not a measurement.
{"property": "migration barrier of a dopant or an impurity", "host": "Ni", "host_structure": "fcc", "guest": "Pt", "defect": "Pt on a site of Ni, paired with a vacancy of Ni", "definition": "The highest point of the lowest path that was found on which the guest can travel without end in at least one direction, counted from the defect's lowest form (a form is a relaxed local minimum). As for diffusion in equilibrium, the path needn't pass through that form, though a guest that starts there has to get out of it first. Only paths on which the vacancy stays within 3.5 Å of the guest's site count, so the path has any way that the vacancy needs round the guest as well as their exchange. It leaves out the energy to form the vacancy.", "method": "Plane-wave PAW DFT in our DFT code, on the host's r²SCAN lattice, with the supercell fixed and all atoms free. Forms were relaxed from many starts and joined by climbing-image elastic bands, in r²SCAN at 420 eV, in 108 sites with 2×2×2 k-points. In all it took 13 relaxations and 8 bands in r²SCAN. r²SCAN's barrier is from single points on the deciding structures, at 520 eV with 5×5×5 k-points. The moments were free, from one start in which none was reversed. There is no zero-point, thermal, spin–orbit or added dispersion term.", "known_errors": "r²SCAN missed 10 measured activation energies of solutes in Cu and Al by 0.23 eV on average (at worst 0.56 too low). No other host was checked. The search can miss a lower form or path. A second one, with other random starts and twice the effort, moved 3 of 97 barriers by over 0.1 eV. VASP, on the same structures, came within 0.02 eV of 18 r²SCAN barriers of closed-shell defects in hosts with a gap, on average, and 0.11 at worst.", "migration_barrier_eV": {"r2SCAN": 1.54}, "r2SCAN_barrier_is_for_travel": "in all three dimensions", "highest_hop_in_which_the_guest_moves": {"top_over_the_lowest_form_eV": {"r2SCAN": 1.54}, "top_over_its_own_lower_end_in_r2SCAN_as_relaxed_eV": 1.43}, "diffusion_by_thermal_vacancies": {"about": "The activation energy is the formation energy, less the binding (positive if they attract), plus the migration barrier, all in r²SCAN.", "r2SCAN_vacancy_formation_eV": 1.52, "r2SCAN_binding_of_the_lowest_pair_eV": 0.15, "r2SCAN_activation_energy_eV": 2.91}, "directions": {"about": "These are r²SCAN's as relaxed, and those by extent count from form A. Directions and planes are in the conventional cell, and stand for their equivalents, which together may span more dimensions than one path does. All but the lowest had a lighter search, and so are upper bounds.", "r2SCAN_barriers_by_extent_of_travel_eV": {"in all three dimensions": 1.43}}, "path": {"about": "Structures and energies here are r²SCAN's as relaxed, before the final single points, and energies count from form A. A letter stands for all of a form's copies by symmetry, and a hop may be taken either way. Up to five of the lowest forms are listed, with those on the path. Other atoms than those named may lie well off their sites.", "forms": {"A": {"r2SCAN_energy_eV": 0.0, "is": "Pt on a site of Ni, with a site of Ni empty 2.5 Å from its own. Nearest to the guest are 11 Ni at 2.47 to 2.56 Å."}, "B": {"r2SCAN_energy_eV": 0.1, "is": "Pt on a site of Ni, with a site of Ni empty 3.5 Å from its own. Nearest to the guest are 12 Ni at 2.50 to 2.52 Å."}}, "hops": [{"hop": 1, "between": ["A", "B"], "largest_moves": "Ni by 2.4 Å", "r2SCAN_energies_along_it_eV": [0.0, 0.27, 0.9, 1.09, 0.89, 0.38, 0.1]}, {"hop": 2, "between": ["A", "A"], "largest_moves": "Pt by 2.3 Å", "r2SCAN_energies_along_it_eV": [0.0, 0.27, 0.97, 1.43, 1.07, 0.26, 0.0], "is_the_highest": true}], "a_sequence_of_hops_that_repeats": [1, 1, 2], "at_the_highest_saddle": "Nearest to the guest are 4 Ni at 2.36 Å and 4 Ni at 2.67 Å."}, "r2SCAN_as_relaxed_by_sites_in_the_supercell_eV": {"108": 1.43}, "structures": {"about": "The cells are the host's r²SCAN ones. The atoms are those within 4.5 Å of the guest, in Å from it, as r²SCAN relaxed them. The saddle needn't lie beside the lowest form.", "space_group": "Fm-3m (225)", "conventional_cell_ang": [[3.478, 0.0, 0.0], [0.0, 3.478, 0.0], [0.0, 0.0, 3.478]], "supercell_ang": [[0.0, -10.433, 0.0], [-10.433, 0.0, 0.0], [0.0, 0.0, -10.433]], "lowest_form": ["Pt 0.00 0.00 0.00", "Ni 0.04 1.72 -1.77", "Ni -1.72 -0.04 -1.77", "Ni 0.04 1.72 1.78", "Ni -1.72 -0.04 1.78", "Ni 1.82 1.72 0.00", "Ni -1.72 -1.82 0.00", "Ni 1.82 -0.05 -1.77", "Ni 0.05 -1.82 -1.77", "Ni 1.82 -0.05 1.77", "Ni 0.05 -1.82 1.77", "Ni 1.81 -1.81 0.00", "Ni 0.03 3.40 0.00", "Ni -3.40 -0.03 0.00", "Ni 0.05 -0.06 -3.49", "Ni 0.06 -0.06 3.49", "Ni 3.54 -0.05 0.00", "Ni 0.05 -3.54 0.00", "Ni -1.68 3.40 -1.72", "Ni -3.40 1.68 -1.72", "Ni -1.68 3.40 1.72", "Ni -3.40 1.68 1.72", "Ni -1.69 1.69 -3.48", "Ni -1.69 1.69 3.48", "Ni 1.80 3.43 -1.74", "Ni -3.43 -1.80 -1.74", "Ni 1.80 3.43 1.74", "Ni -3.43 -1.80 1.74", "Ni 1.80 1.69 -3.49", "Ni -1.69 -1.80 -3.49", "Ni 1.80 1.69 3.49", "Ni -1.69 -1.80 3.49", "Ni 3.54 1.69 -1.74", "Ni -1.69 -3.54 -1.74", "Ni 3.54 1.69 1.74", "Ni -1.69 -3.54 1.74", "Ni 1.80 -1.80 -3.48", "Ni 1.80 -1.80 3.48", "Ni 3.54 -1.80 -1.74", "Ni 1.80 -3.54 -1.74", "Ni 3.54 -1.80 1.74", "Ni 1.80 -3.54 1.74"], "highest_saddle": ["Pt 0.00 0.00 0.00", "Ni -0.93 -0.93 1.95", "Ni -0.93 -0.93 -1.95", "Ni 0.93 0.93 -1.95", "Ni 0.93 0.93 1.95", "Ni 2.53 0.85 0.00", "Ni 0.85 2.53 0.00", "Ni -2.53 -0.85 0.00", "Ni -0.85 -2.53 0.00", "Ni 2.58 -0.86 -1.73", "Ni 2.58 -0.86 1.73", "Ni 0.86 -2.58 -1.73", "Ni 0.86 -2.58 1.73", "Ni -0.86 2.58 -1.73", "Ni -0.86 2.58 1.73", "Ni -2.58 0.86 -1.73", "Ni -2.58 0.86 1.73", "Ni 2.58 -2.58 0.00", "Ni -2.58 2.58 0.00", "Ni 0.89 -0.89 -3.52", "Ni 0.89 -0.89 3.52", "Ni -0.89 0.89 -3.52", "Ni -0.89 0.89 3.52", "Ni -2.62 -2.62 -1.76", "Ni 2.62 2.62 -1.76", "Ni -2.62 -2.62 1.76", "Ni 2.62 2.62 1.76", "Ni 4.32 -0.86 0.00", "Ni -0.86 4.32 0.00", "Ni 0.86 -4.32 0.00", "Ni -4.33 0.86 0.00", "Ni 2.66 0.88 -3.52", "Ni 2.66 0.88 3.52", "Ni -0.88 -2.66 -3.52", "Ni -0.88 -2.66 3.52", "Ni 0.88 2.66 -3.52", "Ni 0.88 2.66 3.52", "Ni -2.66 -0.88 -3.52", "Ni -2.66 -0.88 3.52"]}, "warnings_in_any_run_including_those_set_aside": {"cutoff_below_recommended": "The cutoff of 420 eV is below the recommended 500 eV.", "neb_electronic_states": "The barrier may be based on energies from two different electronic states."}, "run_times": ["a stretch of the search, which is many r²SCAN relaxations and elastic bands, in our DFT code, 2 runs (107 atoms): 696 to 6,430 s each on 32 vCPUs (AMD EPYC).", "r²SCAN single point, at the higher cutoff and on the finer mesh, in our DFT code, 3 runs (107 atoms): 167 to 202 s each on 16 vCPUs (AMD EPYC).", "r²SCAN single point, at the higher cutoff and on the finer mesh, in our DFT code, 6 runs (107 atoms): 903 to 1,167 s each on 32 vCPUs (AMD EPYC, Intel Xeon).", "r²SCAN relaxation and single point of a cell without the pair, in our DFT code, 3 runs (107 to 108 atoms): 285 to 475 s each on 16 vCPUs (AMD EPYC).", "r²SCAN relaxation and single point of a cell without the pair, in our DFT code, 6 runs (107 to 108 atoms): 862 to 1,675 s each on 32 vCPUs (AMD EPYC, Intel Xeon)."]}